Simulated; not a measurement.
{"material": "ZrO2 with Lu on 6.25% of the cation sites and Nb on 6.25% of the cation sites, stress-free", "wanted": "its permittivity, stiffness and piezoelectric constants", "series": ["Fluorite oxides with 2 Lu on cation sites and 2 Nb on cation sites, in a cell of 32 formula units, stress-free: the host changes", "ZrO2 with 2 X on cation sites and 2 Nb on cation sites, in a cell of 32 formula units, stress-free: the element X changes", "ZrO2 with n Lu on cation sites and n Nb on cation sites, in a cell of 32 formula units, stress-free: the number n changes"], "method": "Plane-wave PAW DFT in our DFT code, at 0 K, in a neutral periodic cell of 32 formula units, Zr28Lu2Nb2O64, with a smooth cutoff centred at 570 eV (510 in HSE06). Structures were searched with the learned potential PET-MAD, and relaxed on the forces of r²SCAN+rVV10. The cations are in one fixed quasi-random arrangement. The search for the tetragonal phase leans against forms in which Hf and Zr lose their eighth bond, so such a form can lie lower. The cell's edges are relaxed and its angles held, but for the monoclinic one. Values in r²SCAN, PBEsol, LDA and HSE06 are each relaxed again in that functional, on its own lattice. Gaps are between the last filled and the first empty level on four k-points that include Γ, after a search for lower electronic states. Optical permittivities and Born charges are by perturbation theory, on k-points that our DFT code refines. The ions' harmonic response, the stiffness and the Berry phases are by finite differences on the k-point (¼, ¼, ¼), and in HSE06 on those four points.", "definitions": "Permittivities are relative and at fixed strain, stiffnesses are at fixed field, and piezoelectric constants are the proper ones. All are those of one domain, with no part from moving walls, hopping defects or a change of phase. Axes 1, 2 and 3 are x, y and z, which lie along or near each cell's a, b and c. In the polar phase a is the long axis, and c points along the polarisation as counted from the fluorite structure. The tetragonal phase has a cell like the fluorite's, and its fourfold axis is that of its largest shift, which is usually a. d33f is along c, with the plane across it clamped. A mean is a third of the trace. The effective polar frequency is that at which one vibration with all the Born charges' strength would give the ions' part of the permittivity. The shifts are means along axis 3, for a field or a strain along it, and linearity is tested only there. Coordinations are Hoppe's effective ones.", "known_errors": ["Mean errors of r²SCAN+rVV10 against measurements at room temperature, with marks that were set beforehand: monoclinic and polar fluorites' static permittivity, 17% on 4 values (mark 25%); bulk yttria-stabilised zirconia's static permittivity, 21% on 4 values (mark 20%) and 44% on 1 change with doping, which misses; doped tetragonal and cubic films' static permittivity, 41% on 6 values (mark 25%), which misses; yttria-stabilised zirconia's optical permittivity, 9% on 1 value (mark 10%).", "For HfO2 and its alloys alone, the sizes were off by these amounts: static permittivity −31 to +145% (8 values).", "For ZrO2 and its alloys alone, the sizes were off by these amounts: static permittivity −11 to +27% (6 values); optical permittivity +9% (1 value).", "Laboratories differ by up to about half on these permittivities. Stiffnesses, piezoelectric constants, strained films and uncompensated vacancies weren't checked against measurements.", "Against denser k-meshes, in one or two doped cells, the semilocal permittivities, stiffnesses and e33 moved by 0.2% at most, and the shears' e by under 2%, but the one k-point splits tetragonal HfO2's two equal principal values by up to 6%.", "In 16 polar cells VASP, along our DFT code's patterns of shifts, differed on average by 2.9% in the ions' part of ε33, 3.7% in e33 and 0.6% in C33.", "In 3 doped hafnias, the standard deviation between two or three quasi-random arrangements was 0 to 2% in the monoclinic phase's mean static permittivity, 1 to 5% in the polar one's, 18 to 39% in the tetragonal one's and 7 to 43% in e33.", "In 5 doped zirconias, the standard deviation between two or three quasi-random arrangements was 0 to 1% in the monoclinic phase's mean static permittivity, 1 to 10% in the polar one's, 2 to 7% in the tetragonal one's and 3 to 32% in e33."], "phases": {"polar orthorhombic (Pca2₁)": {"mean_static_permittivity": {"r²SCAN+rVV10": 25.7, "r²SCAN": 26.6, "PBEsol": 27.0, "LDA": 25.1, "HSE06": 25.6}, "static_permittivity_11_22_33": {"r²SCAN+rVV10": [21.9, 27.7, 27.3], "r²SCAN": [22.4, 29.0, 28.4], "PBEsol": [23.3, 29.8, 28.0], "LDA": [21.8, 27.5, 25.9], "HSE06": [21.5, 27.9, 27.5]}, "mean_optical_permittivity": {"r²SCAN+rVV10": 5.11, "r²SCAN": 5.08, "PBEsol": 5.57, "LDA": 5.56, "HSE06": 4.71}, "e33_C_per_m2": {"r²SCAN+rVV10": -1.67, "r²SCAN": -1.52, "PBEsol": -1.55, "LDA": -1.75, "HSE06": -1.45}, "e31_C_per_m2": {"r²SCAN+rVV10": -1.85, "r²SCAN": -2.18, "PBEsol": -1.73, "LDA": -1.31, "HSE06": -2.3}, "e32_C_per_m2": {"r²SCAN+rVV10": -1.93, "r²SCAN": -1.95, "PBEsol": -1.8, "LDA": -1.69, "HSE06": -1.87}, "e15_C_per_m2": {"r²SCAN+rVV10": -0.27, "r²SCAN": -0.33, "PBEsol": -0.27, "LDA": -0.19, "HSE06": -0.36}, "e24_C_per_m2": {"r²SCAN+rVV10": 0.78, "r²SCAN": 0.78, "PBEsol": 0.82, "LDA": 0.81, "HSE06": 0.7}, "d33_pm_per_V": {"r²SCAN+rVV10": -2.6, "r²SCAN": -1.9, "PBEsol": -2.4, "LDA": -3.4, "HSE06": -1.6}, "d31_pm_per_V": {"r²SCAN+rVV10": -3.1, "r²SCAN": -4.8, "PBEsol": -3.0, "LDA": -1.1, "HSE06": -5.6}, "d32_pm_per_V": {"r²SCAN+rVV10": -3.1, "r²SCAN": -2.9, "PBEsol": -3.0, "LDA": -2.8, "HSE06": -2.5}, "d15_pm_per_V": {"r²SCAN+rVV10": -3.1, "r²SCAN": -4.1, "PBEsol": -3.3, "LDA": -2.1, "HSE06": -4.5}, "d24_pm_per_V": {"r²SCAN+rVV10": 9.1, "r²SCAN": 9.4, "PBEsol": 10.3, "LDA": 9.5, "HSE06": 8.0}, "d33f_pm_per_V": {"r²SCAN+rVV10": -4.55, "r²SCAN": -4.08, "PBEsol": -4.36, "LDA": -4.77, "HSE06": -3.76}, "C11_C22_C33_GPa": {"r²SCAN+rVV10": [364, 380, 368], "r²SCAN": [337, 378, 372], "PBEsol": [353, 368, 357], "LDA": [394, 387, 367], "HSE06": [330, 392, 387]}, "C23_C13_C12_GPa": {"r²SCAN+rVV10": [123, 106, 140], "r²SCAN": [123, 97, 127], "PBEsol": [123, 108, 140], "LDA": [132, 126, 162], "HSE06": [126, 93, 124]}, "C44_C55_C66_GPa": {"r²SCAN+rVV10": [86, 87, 124], "r²SCAN": [84, 80, 118], "PBEsol": [80, 82, 118], "LDA": [85, 91, 128], "HSE06": [87, 79, 117]}, "Hill_bulk_and_shear_moduli_GPa": {"r²SCAN+rVV10": [205, 107], "r²SCAN": [197, 104], "PBEsol": [202, 101], "LDA": [220, 108], "HSE06": [198, 105]}, "gap_eV": {"r²SCAN+rVV10": 3.58, "r²SCAN": 3.59, "PBEsol": 3.16, "LDA": 3.17, "HSE06": 4.79}, "lattice_constants_A": {"r²SCAN+rVV10": [5.27, 5.06, 5.084], "r²SCAN": [5.287, 5.072, 5.099], "PBEsol": [5.257, 5.051, 5.073], "LDA": [5.212, 5.015, 5.032], "HSE06": [5.271, 5.059, 5.086]}, "what_explains_them_in_r²SCAN+rVV10": {"volume_per_cation_site_A3": 33.9, "density_g_per_cm3": 6.298, "by_element": {"Lu": {"coordination": 6.8, "bond_A": 2.229, "bader_charge_e": 2.22, "mean_born_charge_e": 3.94, "shift_against_O_pm_per_MV_per_cm": 0.88, "shift_against_O_pm_per_percent_of_strain": -1.47}, "Zr": {"coordination": 6.7, "bond_A": 2.145, "bader_charge_e": 2.69, "mean_born_charge_e": 5.39, "shift_against_O_pm_per_MV_per_cm": 0.91, "shift_against_O_pm_per_percent_of_strain": -1.21}, "Nb": {"coordination": 6.4, "bond_A": 2.043, "bader_charge_e": 2.88, "mean_born_charge_e": 6.26, "shift_against_O_pm_per_MV_per_cm": 0.87, "shift_against_O_pm_per_percent_of_strain": -1.09}, "O": {"coordination": 3.4, "bond_A": 2.139, "bader_charge_e": -1.34, "mean_born_charge_e": -2.68}}, "largest_shear_stress_that_the_held_shape_leaves_GPa": 0.2, "anions'_mean_polar_shift_A": 0.288, "effective_polar_frequency_per_cm": 302, "ions'_part_of_the_permittivity_33": {"linear": 22.3, "between fields of ±1 MV/cm": 22.3}, "with_the_ions_clamped": {"e33_C_per_m2": 0.66, "C33_GPa": 422}, "ions'_part_of_e33_C_per_m2": {"linear": -2.33, "between strains of ±0.5%": -2.33}}}, "tetragonal (P4₂/nmc)": {"mean_static_permittivity": {"r²SCAN+rVV10": 45.3, "r²SCAN": 50.8, "PBEsol": 48.4, "LDA": 38.6, "HSE06": 47.7}, "static_permittivity's_principal_values": {"r²SCAN+rVV10": [19.7, 55.0, 61.0], "r²SCAN": [19.3, 63.9, 69.0], "PBEsol": [21.4, 57.1, 66.8], "LDA": [23.1, 40.3, 52.3], "HSE06": [19.9, 58.1, 65.1]}, "mean_optical_permittivity": {"r²SCAN+rVV10": 5.12, "r²SCAN": 5.08, "PBEsol": 5.6, "LDA": 5.62, "HSE06": 4.73}, "Hill_bulk_and_shear_moduli_GPa": {"r²SCAN+rVV10": [189, 69]}, "gap_eV": {"r²SCAN+rVV10": 3.57, "r²SCAN": 3.64, "PBEsol": 3.16, "LDA": 3.04, "HSE06": 4.97}, "lattice_constants_A": {"r²SCAN+rVV10": [5.199, 5.094, 5.082], "r²SCAN": [5.228, 5.104, 5.094], "PBEsol": [5.176, 5.084, 5.07], "LDA": [5.102, 5.05, 5.031], "HSE06": [5.206, 5.089, 5.078]}, "share_of_Hf_and_Zr_with_eight_bonds_of_those_that_vacancies_allow": {"r²SCAN+rVV10": 1.0, "r²SCAN": 1.0, "PBEsol": 1.0, "LDA": 1.0, "HSE06": 1.0}, "what_explains_them_in_r²SCAN+rVV10": {"volume_per_cation_site_A3": 33.65, "density_g_per_cm3": 6.344, "by_element": {"Lu": {"coordination": 7.6, "bond_A": 2.275, "bader_charge_e": 2.24, "mean_born_charge_e": 3.99, "shift_against_O_pm_per_MV_per_cm": 2.02}, "Zr": {"coordination": 6.7, "bond_A": 2.153, "bader_charge_e": 2.7, "mean_born_charge_e": 5.46, "shift_against_O_pm_per_MV_per_cm": 2.15}, "Nb": {"coordination": 4.4, "bond_A": 1.93, "bader_charge_e": 2.84, "mean_born_charge_e": 6.13, "shift_against_O_pm_per_MV_per_cm": 3.17}, "O": {"coordination": 3.2, "bond_A": 2.144, "bader_charge_e": -1.34, "mean_born_charge_e": -2.71}}, "anions'_mean_tetragonal_shift_along_a_b_c_A": [0.26, 0.08, 0.02], "effective_polar_frequency_per_cm": 217, "ions'_part_of_the_permittivity_33": {"linear": 55.7, "between fields of ±1 MV/cm": 55.8}}}, "monoclinic (P2₁/c)": {"mean_static_permittivity": {"r²SCAN+rVV10": 20.5, "r²SCAN": 20.8, "PBEsol": 21.3, "LDA": 20.1, "HSE06": 20.0}, "static_permittivity's_principal_values": {"r²SCAN+rVV10": [16.4, 21.7, 23.3], "r²SCAN": [16.8, 22.0, 23.7], "PBEsol": [17.2, 22.4, 24.4], "LDA": [16.2, 21.1, 23.0], "HSE06": [16.5, 20.9, 22.7]}, "mean_optical_permittivity": {"r²SCAN+rVV10": 4.95, "r²SCAN": 4.91, "PBEsol": 5.37, "LDA": 5.37, "HSE06": 4.55}, "Hill_bulk_and_shear_moduli_GPa": {"r²SCAN+rVV10": [164, 91]}, "gap_eV": {"r²SCAN+rVV10": 3.52, "r²SCAN": 3.48, "PBEsol": 3.06, "LDA": 3.1, "HSE06": 4.65}, "lattice_constants_A": {"r²SCAN+rVV10": [5.285, 5.124, 5.232], "r²SCAN": [5.33, 5.151, 5.224], "PBEsol": [5.294, 5.126, 5.21], "LDA": [5.236, 5.082, 5.181], "HSE06": [5.326, 5.149, 5.196]}, "what_explains_them_in_r²SCAN+rVV10": {"angles_deg": [90.0, 90.0, 99.1], "volume_per_cation_site_A3": 34.98, "density_g_per_cm3": 6.103, "by_element": {"Lu": {"coordination": 6.8, "bond_A": 2.221, "bader_charge_e": 2.21, "mean_born_charge_e": 3.9, "shift_against_O_pm_per_MV_per_cm": 0.49}, "Zr": {"coordination": 6.7, "bond_A": 2.141, "bader_charge_e": 2.68, "mean_born_charge_e": 5.32, "shift_against_O_pm_per_MV_per_cm": 0.58}, "Nb": {"coordination": 6.5, "bond_A": 2.045, "bader_charge_e": 2.88, "mean_born_charge_e": 6.3, "shift_against_O_pm_per_MV_per_cm": 0.7}, "O": {"coordination": 3.4, "bond_A": 2.138, "bader_charge_e": -1.33, "mean_born_charge_e": -2.65}}, "largest_shear_stress_that_the_held_shape_leaves_GPa": 0.5, "effective_polar_frequency_per_cm": 342, "ions'_part_of_the_permittivity_33": {"linear": 16.6, "between fields of ±1 MV/cm": 16.6}}}}, "changes": {"from": "ZrO2, stress-free", "the polar phase's mean static permittivity": {"r²SCAN+rVV10": 0.7, "r²SCAN": 0.8, "PBEsol": 0.6, "LDA": 0.6, "HSE06": 0.8, "methods_agree_on_the_sign": "yes"}, "the polar phase's e33, in C/m²": {"r²SCAN+rVV10": -0.01, "r²SCAN": -0.04, "PBEsol": 0.01, "LDA": 0.03, "HSE06": -0.04, "methods_agree_on_the_sign": "no"}, "the polar phase's d33 with its plane clamped, in pm/V": {"r²SCAN+rVV10": -0.12, "r²SCAN": -0.18, "PBEsol": -0.07, "LDA": -0.01, "HSE06": -0.2, "methods_agree_on_the_sign": "too close to tell"}, "the tetragonal phase's mean static permittivity": {"r²SCAN+rVV10": -3.4, "r²SCAN": -6.0, "PBEsol": -3.1, "LDA": -1.6, "HSE06": -4.6, "methods_agree_on_the_sign": "yes"}, "the monoclinic phase's mean static permittivity": {"r²SCAN+rVV10": 0.7, "r²SCAN": 0.7, "PBEsol": 0.7, "LDA": 0.6, "HSE06": 0.8, "methods_agree_on_the_sign": "yes"}}, "r²SCAN+rVV10_structure_of_the_polar_phase": {"cell_A": [[10.541, 0.0, 0.0], [0.0, 10.12, 0.0], [0.0, 0.0, 10.168]], "fractional_positions": {"Lu": "0.9857 0.9911 0.9989; 0.4849 0.4944 0.4996", "Zr": "0.9837 0.9914 0.5001; 0.0156 0.7584 0.7492; 0.0138 0.7594 0.2505; 0.9857 0.4917 0.9992; 0.9851 0.4917 0.5005; 0.0158 0.2571 0.7477; 0.0176 0.2584 0.2489; 0.7658 0.9909 0.7521; 0.7659 0.9911 0.2499; 0.7365 0.7601 0.0036; 0.7332 0.7597 0.5024; 0.7658 0.4923 0.2485; 0.7330 0.2566 0.0023; 0.7360 0.2580 0.4987; 0.4848 0.9911 0.9988; 0.4858 0.9929 0.5027; 0.5133 0.7575 0.7470; 0.5151 0.7600 0.2500; 0.4849 0.4919 0.0010; 0.5142 0.2594 0.7503; 0.2643 0.9899 0.7505; 0.2624 0.9913 0.2466; 0.2342 0.7570 0.9985; 0.2341 0.7585 0.4984; 0.2659 0.4895 0.7502; 0.2666 0.4922 0.2508; 0.2328 0.2570 0.0010; 0.2360 0.2591 0.5007", "Nb": "0.7661 0.4904 0.7512; 0.5156 0.2597 0.2527", "O": "0.8641 0.8491 0.8711; 0.8825 0.8564 0.6243; 0.8658 0.8572 0.3759; 0.8771 0.8504 0.1283; 0.9306 0.5831 0.8119; 0.8125 0.5873 0.5784; 0.9315 0.5912 0.3218; 0.8156 0.5878 0.0680; 0.8581 0.3602 0.8703; 0.8841 0.3572 0.6250; 0.8646 0.3582 0.3743; 0.8852 0.3566 0.1225; 0.9292 0.0929 0.8119; 0.8141 0.0904 0.5675; 0.9311 0.0929 0.3211; 0.8109 0.0924 0.0734; 0.6165 0.8855 0.8744; 0.6331 0.9011 0.6250; 0.6160 0.8960 0.3748; 0.6322 0.8963 0.1240; 0.6879 0.6459 0.8151; 0.5681 0.6713 0.5712; 0.6821 0.6576 0.3227; 0.5685 0.6597 0.0690; 0.6180 0.3972 0.8724; 0.6441 0.3950 0.6297; 0.6134 0.3857 0.3681; 0.6321 0.3918 0.1256; 0.6778 0.1553 0.8273; 0.5656 0.1646 0.5685; 0.6784 0.1624 0.3147; 0.5602 0.1636 0.0780; 0.3662 0.8556 0.8742; 0.3840 0.8577 0.6248; 0.3659 0.8635 0.3737; 0.3856 0.8554 0.1230; 0.4345 0.5904 0.8203; 0.3114 0.5946 0.5748; 0.4296 0.5945 0.3124; 0.3158 0.5862 0.0663; 0.3675 0.3561 0.8778; 0.3801 0.3516 0.6278; 0.3687 0.3499 0.3695; 0.3895 0.3515 0.1289; 0.4336 0.0896 0.8183; 0.3166 0.0887 0.5662; 0.4383 0.1012 0.3139; 0.3156 0.0867 0.0659; 0.1204 0.8894 0.8701; 0.1330 0.8935 0.6229; 0.1139 0.8955 0.3734; 0.1375 0.8882 0.1267; 0.1790 0.6542 0.8213; 0.0623 0.6623 0.5667; 0.1820 0.6599 0.3195; 0.0632 0.6602 0.0677; 0.1137 0.3904 0.8748; 0.1330 0.3955 0.6243; 0.1173 0.3944 0.3752; 0.1361 0.3983 0.1242; 0.1829 0.1586 0.8198; 0.0669 0.1608 0.5684; 0.1850 0.1589 0.3200; 0.0703 0.1660 0.0750"}}, "run_times": ["one phase's search with PET-MAD, and its r²SCAN+rVV10 relaxations in our DFT code, 6 runs (96 atoms): 136 to 320 s each on 8 vCPUs (AMD EPYC).", "r²SCAN+rVV10 relaxations and responses to fields and strains, for 3 phases, in our DFT code (96 atoms): 3,655 s on 16 vCPUs (AMD EPYC).", "the phases relaxed again in r²SCAN, in our DFT code, with steps from PET-MAD (96 atoms): 232 s on 8 vCPUs (AMD EPYC).", "r²SCAN relaxations and responses to fields and strains, for 3 phases, in our DFT code (96 atoms): 1,656 s on 16 vCPUs (AMD EPYC).", "the phases relaxed again in PBEsol, in our DFT code, with steps from PET-MAD (96 atoms): 102 s on 8 vCPUs (AMD EPYC).", "PBEsol relaxations and responses to fields and strains, for 3 phases, in our DFT code (96 atoms): 996 s on 16 vCPUs (AMD EPYC).", "the phases relaxed again in LDA, in our DFT code, with steps from PET-MAD (96 atoms): 119 s on 8 vCPUs (AMD EPYC).", "LDA relaxations and responses to fields and strains, for 3 phases, in our DFT code (96 atoms): 1,199 s on 16 vCPUs (AMD EPYC).", "HSE06 relaxations and responses to fields and strains, for 3 phases, in our DFT code (96 atoms): 384 s on one H200."]}